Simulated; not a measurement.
{"formula": "LaTaRh2Sb2", "space_group": "Pmn2_1", "property": "refractive index and optical absorption", "method": {"name": "r²SCAN by independent particles, moved to HSE06's gap, without excitons, local fields, phonons or spin–orbit coupling", "program": "dft", "known_error": "In our tests on 54 crystals with direct gaps over 1.2 eV, it missed the refractive index measured below the gap by 3% on average, while Abbe numbers were about a quarter too high, and absorption near the edge was often only half the measured."}, "notes": ["If p, d or f levels of Sb form a band edge, spin–orbit coupling mixes them, which can brighten a weak or forbidden transition, though not one that parity forbids, and can shrink the spread between polarisations. r²SCAN misplaces the f levels of La, so the transitions from or to them are unreliable.", "The onsets share the error of HSE06's gap. In our tests on 13 compounds of Ru, Rh or Os without moments, to which it gave under 2.3 eV, HSE06's gap was always wider than the measured one, by 0.35 eV on average."], "caution": "The crystal's structure or ground state is in some doubt; see the notes after the results.", "structure": {"cell": {"a": 4.483, "b": 9.324, "c": 6.5}, "sites": [["La", "2a", 0, 0.1174, 0], ["Ta", "2a", 0, 0.6126, 0.0055], ["Rh", "2a", 0, 0.3976, 0.2682], ["Rh", "2a", 0, 0.8266, 0.2218], ["Sb", "2a", 0, 0.1513, 0.4961], ["Sb", "2a", 0, 0.6183, 0.5191]], "relaxed_in": "r²SCAN", "starting_structure": "a calculated one from the Open Quantum Materials Database"}, "values": {"refractive_index_at_long_wavelengths": 4.12, "electronic_permittivity": 17.0, "refractive_index_at_589_nm": 4.83, "refractive_index_at_589_nm_by_polarisation": {"along a": 4.61, "along b": 5.0, "along c": 4.89}, "birefringence_at_long_wavelengths": 0.121, "birefringence_at_589_nm": 0.391, "abbe_number": null, "onset_of_direct_absorption_at_1_per_μm_eV": 1.24, "onset_above_band_gap_eV": 0.33, "onset_of_direct_absorption_at_10_per_μm_eV": 1.65, "direct_absorption_at_589_nm_per_μm": 30, "efficiency_of_an_ideal_solar_cell_0.5_μm_thick_by_direct_absorption_percent": 21.9}, "ground_state": {"method": "r²SCAN", "program": "dft", "energy_above_hull_meV_per_atom": 54, "magnetic_order": "none"}, "notes_on_the_results": {"notes": ["Every transition is moved up by 0.33 eV, which makes the least direct gap 1.13 eV, as in HSE06. The band gap in HSE06 is 0.91 eV, and without phonons nothing is absorbed between the two.", "The transition across r²SCAN's least direct gap, at Γ, is forbidden or nearly so: its Kane energy 2|p|²/m is under 0.01 eV. The first transition at that point whose mean Kane energy is 1 eV or more lies 0.61 eV higher.", "Some polarisation reaches 1 per μm at 1.21 eV, and at 1.37 eV all of them do, a spread of 0.15 eV. By axis, it is first reached at 1.21 eV along a, 1.37 eV along b and 1.23 eV along c.", "Up to 8 eV, the mean ε₂, smoothed by 0.1 eV, has a peak of 22 at 2.6 eV.", "Light of 589 nm lies above the direct gap, so the index there is the real part of a complex one, which we haven't tested and which can change fast with the wavelength. The mean index doesn't rise from 656 nm to 486, where it is 4.95 and 4.74, so it has no Abbe number.", "Sunlight (AM1.5G) offers 52.1 mA/cm² above the band gap of 0.91 eV, of which a film 500 nm thick on a mirror, with no reflection at its front, absorbs 38.7 by direct transitions. With only the radiative loss of a perfect absorber with that gap, a film's efficiency would be 21.9%.", "The remaining notes are on the crystal's structure and ground state.", "Without spin–orbit coupling, a narrow gap in r²SCAN of a compound of Sb, Te, Hg or Tl can be too wide as well as too narrow."]}, "run_times": {"this_property": ["HSE06 single point with band energies (12 atoms, 72 k-points, bands at 6 k-points): 54 s on 16 vCPUs (AMD EPYC).", "r²SCAN single point with independent-particle optics (12 atoms, 120 k-points, 60-point k-mesh for the optics, 193 bands, k·p interpolation between the k-points): 2.3 min on 4 vCPUs (AMD EPYC).", "r²SCAN single point with independent-particle optics (12 atoms, 120 k-points, 1 k-point for the optics, 72 empty bands): 75 s on 4 vCPUs (AMD EPYC).", "Together these used 29 vCPU-minutes."]}}